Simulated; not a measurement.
{"formula": "Mg2TiO4", "space_group": "Imma", "property": "relaxed structure and formation energy", "method": {"name": "r²SCAN", "program": "dft", "known_error": "On oxides and halides in our tests, it missed measured formation enthalpies by 0.07 eV per atom and volumes by 1% on average. Its competing phases and elements may have used any of our builds. Put on one zero, their energies agreed within 0.13 meV per atom in nine of ten, but about one magnetic run in fifty ended in another state."}, "notes": ["The hull is built from a list of measured and predicted phases of these elements, in the same method. Most of those were relaxed by a learned potential and then loosely by DFT, which in a few left the potential's cell as it was.", "In our tests the cohesive energies of 22 transition metals missed by 0.4 eV per atom on average, and a compound carries its elements' errors in proportion.", "A label such as Mg1 counts that element's sites, in the structure's order.", "The formation energy is relative to hcp Mg, ω-Ti (lower in r²SCAN than its usual form) and O₂ molecules.", "The relaxed crystal is itself among the listed phases, one from the Materials Project.", "In a wide-gap oxide of Ti, V, Nb, Ta, Mo or W, the gap in r²SCAN is typically 0 to 15% below the measured edge of absorption, by our tests."], "caution": "Some of these results are doubtful; see the notes after them.", "values": {"formation_energy_eV_per_atom": -3.138, "energy_above_hull_meV_per_atom": 26, "cohesive_energy_eV_per_atom": 5.92, "band_gap_eV": 3.13, "gap_is_direct": false, "least_direct_gap_eV": 3.16, "density_g_per_cm3": 3.56, "volume_Å3_per_atom": 10.7, "magnetic_order": "none", "dimensions_of_bonding": 3, "is_polar": false, "nearest_neighbours_Å": {"Ti–O": 1.92, "Mg–O": 1.96}, "neighbours": {"Mg1": "6 O (4 at 2.05 and 2 at 2.10 Å) [MgO₆ octahedron, angles 82 to 98°]", "Mg2": "4 O (2 at 1.96 and 2 at 2.01 Å) [MgO₄ tetrahedron]", "Ti": "6 O (2 at 1.92 and 4 at 2.00 Å) [TiO₆ octahedron, angles 84 to 96°]", "O1": "1 Ti at 1.92 Å and 3 Mg (1 at 1.96 and 2 at 2.05 Å)", "O2": "2 Ti at 2.00 Å and 2 Mg at 2.01 and 2.10 Å"}, "shortest_distances_of_other_pairs_Å": {"Mg–Mg": 2.97, "Mg–Ti": 2.98, "Ti–Ti": 2.99}, "lowest_mixture_of_other_formulas": [{"formula": "MgTiO3", "space_group": "R-3", "share_of_atoms": 0.714, "formation_energy_eV_per_atom": -3.241, "structure_is_from": "the Materials Project"}, {"formula": "MgO", "space_group": "Fm-3m", "share_of_atoms": 0.286, "formation_energy_eV_per_atom": -2.973, "structure_is_from": "the Materials Project"}], "energy_above_that_mixture_meV_per_atom": 26}, "measured": ["Measured on Mg2TiO4 (spinel, Fd-3m): density 3.53 g/cm³ (X-ray density).", "Measured on Mg2TiO4 (cubic, Fd-3m): density 3520 kg/m³.", "Measured on Mg2TiO4 (Fd-3m): formation enthalpy -2164 kJ/mol (298 K).", "Measured on Mg2TiO4 (Fd-3m): formation enthalpy -2163.3 kJ/mol, or -3.203 eV/atom (298 K).", "Measured on Mg2TiO4 (alloy, Fd-3m): formation enthalpy -2163 kJ/mol (298 K, quoted from thermochemical tables)."], "structure": {"cell": {"a": 5.932, "b": 5.97, "c": 8.461}, "sites": [["Mg", "4c", 0.25, 0.25, 0.25], ["Mg", "4e", 0, 0.25, 0.636], ["Ti", "4a", 0, 0, 0], ["O", "8h", 0, 0.0147, 0.2272], ["O", "8i", 0.2247, 0.25, 0.0021]], "relaxed_in": "r²SCAN", "before_relaxation": {"source": "a calculated one from the Materials Project", "space_group": "Imma", "cell": {"a": 6.011, "b": 6.031, "c": 8.533}, "sites": [["Mg", "4c", 0.25, 0.25, 0.25], ["Mg", "4e", 0, 0.25, 0.6358], ["Ti", "4a", 0, 0, 0], ["O", "8h", 0, 0.015, 0.2274], ["O", "8i", 0.2241, 0.25, 0.0015]]}}, "notes_on_the_results": {"notes": ["A learned potential took the relaxation's first steps, and DFT finished it. Its relaxation looked for no distortion of lower symmetry, except any that an order of spins or orbitals brings. A separate calculation of its harmonic phonons, in the same method, gave an imaginary mode. That may mean that the crystal would distort at 0 K. These values are for the structure as given.", "Through its 6 O, Mg1 shares edges with 2 Mg and 4 Ti, and corners with 6 Mg (Mg–O–Mg 120 to 122°). Through its 4 O, Mg2 shares corners with 6 Mg (Mg–O–Mg 120 to 122°) and 6 Ti. Through its 6 O, Ti shares edges with 4 Mg and 2 Ti, and corners with 6 Mg.", "Another structure of this formula, one from the Materials Project in space group P4_122, lies 21 meV per atom below the crystal. That structure has a formation energy of −3.159 eV per atom and 10.7 Å³ per atom, and is listed with 28 atoms in its primitive cell. On its own mesh of k-points, that structure's gap is 4.0 eV in r²SCAN.", "No moments survive from a start with parallel spins.", "The band gap is indirect, from a point near k = (0, 0.4, 0) to Γ. The least direct gap lies at Γ. Here k is in the reciprocal axes of the conventional cell."]}, "run_times": {"relaxation_and_ground_state": ["The learned potential PET-MAD, first guess at the structure, which DFT may not use (14 atoms): 12 s on 4 vCPUs (Intel Xeon).", "r²SCAN single point, 2 runs (14 atoms): 9 s (72 k-points, spin-polarised) and 11 s (300 k-points) on 4 vCPUs (AMD EPYC).", "r²SCAN relaxation (14 atoms, 72 k-points, 6 steps): 11 s on 4 vCPUs (AMD EPYC).", "r²SCAN single point with band energies, 2 runs (14 atoms, 4×4×4 k-mesh): 8 s (bands at 25 k-points) and 14 s (bands at 93 k-points) on 4 vCPUs (AMD EPYC).", "Together these used 4.3 vCPU-minutes."]}}